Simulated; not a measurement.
{"formula": "La4O4SeS2", "space_group": "Amm2", "property": "relaxed structure and formation energy", "method": {"name": "r²SCAN", "program": "dft", "known_error": "On oxides and halides in our tests, it missed measured formation enthalpies by 0.07 eV per atom and volumes by 1% on average. Its competing phases and elements may have used any of our builds. Put on one zero, their energies agreed within 0.13 meV per atom in nine of ten, but about one magnetic run in fifty ended in another state."}, "notes": ["A learned potential took the relaxation's first steps, and DFT finished it. No distortion of lower symmetry was looked for, except any that an order of spins or orbitals brings, so the crystal may be unstable against one.", "The hull is built from a list of measured and predicted phases of these elements, in the same method. Most of those were relaxed by a learned potential and then loosely by DFT, which in a few left the potential's cell as it was.", "A label such as La1 counts that element's sites, in the structure's order.", "Our list of phases has no other structure of this formula, so none was compared.", "The gap in r²SCAN is typically 20 to 30% too narrow, by our tests."], "values": {"formation_energy_eV_per_atom": -3.144, "energy_above_hull_meV_per_atom": 2, "cohesive_energy_eV_per_atom": 6.37, "band_gap_eV": 2.54, "gap_is_direct": true, "least_direct_gap_eV": 2.54, "density_g_per_cm3": 5.6, "volume_Å3_per_atom": 20.55, "magnetic_order": "none", "dimensions_of_bonding": 3, "is_polar": true, "nearest_neighbours_Å": {"S–S": 2.16, "La–O": 2.34, "La–Se": 3.19}, "neighbours": {"La1": "4 O (2 at 2.34 and 2 at 2.38 Å) and 2 Se at 3.19 Å [1 more Se at 4.06 Å]", "La2": "4 O (2 at 2.38 and 2 at 2.42 Å) and 4 S at 3.11 Å", "La3": "4 O (1 at 2.40, 2 at 2.42 and 1 at 2.43 Å), 2 S at 3.16 Å and 2 Se at 3.31 Å", "O1": "4 La (2 at 2.34 and 2 at 2.40 Å)", "O2": "4 La (2 at 2.42 and 2 at 2.43 Å)", "O3": "4 La (2 at 2.38 and 2 at 2.42 Å)", "Se": "6 La (2 at 3.19 and 4 at 3.31 Å)", "S": "1 S at 2.16 Å and 4 La (2 at 3.11 and 2 at 3.16 Å)"}, "shortest_distances_of_other_pairs_Å": {"La–La": 3.77}, "lowest_mixture_of_other_formulas": [{"formula": "LaOS", "space_group": "Cmce", "share_of_atoms": 0.364, "formation_energy_eV_per_atom": -2.9, "structure_is_from": "the Materials Project"}, {"formula": "La4O4Se3", "space_group": "Amm2", "share_of_atoms": 0.333, "formation_energy_eV_per_atom": -3.128, "structure_is_from": "the Materials Project"}, {"formula": "La2O2S", "space_group": "P-3m1", "share_of_atoms": 0.303, "formation_energy_eV_per_atom": -3.46, "structure_is_from": "the Materials Project"}], "energy_above_that_mixture_meV_per_atom": 2}, "structure": {"cell": {"a": 8.531, "b": 4.068, "c": 13.026}, "sites": [["La", "2a", 0, 0, 0], ["La", "2b", 0.5, 0, 0.011], ["La", "4c", 0.2392, 0, 0.6866], ["O", "2a", 0, 0, 0.5892], ["O", "2b", 0.5, 0, 0.6118], ["O", "4c", 0.246, 0, 0.0866], ["Se", "2a", 0, 0, 0.3113], ["S", "4c", 0.3735, 0, 0.3504]], "relaxed_in": "r²SCAN", "before_relaxation": {"source": "a calculated one, made by putting other elements into a structure from the Materials Project or the Crystallography Open Database and relaxing it with the learned potential PET-OMat", "space_group": "Amm2", "cell": {"a": 8.564, "b": 4.068, "c": 13.04}, "sites": [["La", "2a", 0, 0, 0], ["La", "2b", 0.5, 0, 0.0094], ["La", "4c", 0.2399, 0, 0.6862], ["O", "2a", 0, 0, 0.5896], ["O", "2b", 0.5, 0, 0.6108], ["O", "4c", 0.2465, 0, 0.0856], ["Se", "2a", 0, 0, 0.3121], ["S", "4c", 0.3725, 0, 0.3495]]}}, "notes_on_the_results": {"notes": ["Through its 4 O and 2 Se, La1 shares edges with 8 La, and corners with 6 La (La–O/Se–La 127 to 140°). Through its 4 O and 4 S, La2 shares faces with 2 La, edges with 6 La, and corners with 6 La. Through its 4 O, 2 Se and 2 S, La3 shares faces with 3 La, edges with 6 La, and corners with 7 La.", "The formation energy is relative to double hcp La, O₂ molecules, trigonal Se and orthorhombic S₈.", "No moments survive from a start with parallel spins.", "The band gap is direct, at the zone-boundary point k = (0.5, 0, 0). Here k is in the reciprocal axes of the conventional cell."]}, "run_times": {"relaxation_and_ground_state": ["The learned potential PET-MAD, first guess at the structure, which DFT may not use (11 atoms): 10 s on 4 vCPUs (AMD EPYC).", "r²SCAN single point, 2 runs (11 atoms): 23 s (162 k-points) and 29 s (48 k-points, spin-polarised) on 4 vCPUs (Intel Xeon).", "r²SCAN relaxation (11 atoms, 48 k-points, 5 steps): 11 s on 4 vCPUs (AMD EPYC 9R45).", "r²SCAN single point with band energies, 3 runs (11 atoms, 48 k-points): from 16 s (bands at 14 k-points) to 34 s (bands at 73 k-points) on 4 vCPUs (Intel Xeon 6975P-C), summing to 66 s.", "Together these used 9.3 vCPU-minutes."]}}